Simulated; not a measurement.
{"formula": "ScHfTe4", "space_group": "P2/m", "property": "plasma frequency and Fermi velocity", "method": {"name": "r²SCAN+rVV10", "program": "The DFT code and BoltzTraP2 26.3.1", "known_error": "In our tests on 28 metals, its plasma frequencies missed the measured ones by 13% in the median and were mostly too high, most of all in the magnets Fe and FeSn, at 1.7 and 2.6 times the measured."}, "notes": ["BoltzTraP2 interpolated the bands from 308 irreducible k-points. The sums over the Fermi surface are at 300 K, without spin–orbit coupling. The plasma frequency is Drude's, unscreened. All electrons are taken to have one mean free path λ, which isn't calculated. Correlations that make electrons heavier are left out."], "values": {"plasma_frequency_eV": 3.29, "rms_fermi_velocity_1e5_m_per_s": 6.08, "resistivity_times_mean_free_path_1e-16_ohm_m2": 29.3, "lowest_plasma_frequency_eV": 2.58, "highest_plasma_frequency_eV": 3.59, "resistivity_times_mean_free_path_along_best_axis_1e-16_ohm_m2": 24.8, "resistivity_times_mean_free_path_along_worst_axis_1e-16_ohm_m2": 45.5}, "structure": {"cell": {"a": 6.659, "b": 3.971, "c": 6.902, "beta": 90.19}, "sites": [["Sc", "1a", 0, 0, 0], ["Hf", "1f", 0, 0.5, 0.5], ["Te", "2m", 0.262, 0, 0.3366], ["Te", "2n", 0.2615, 0.5, 0.8302]], "relaxed_in": "r²SCAN+rVV10", "starting_structure": "a calculated one from the Alexandria database"}, "ground_state": {"method": "r²SCAN+rVV10", "program": "dft", "energy_above_hull_meV_per_atom": 45, "magnetic_order": "none"}, "notes_on_the_results": {"notes": ["The plasma frequency is 3.59 eV at 4° from the normal to the ab plane, 3.58 along b and 2.58 at 4° from a, with a root mean square of 3.29. On their own k-mesh, these sums have 0.34 states per eV and atom at the Fermi level.", "The resistivity times λ is 24.8 × 10⁻¹⁶ Ω m² at 2° from the normal to the ab plane, 24.9 along b and 45.5 at 2° from a, with a harmonic mean of 29.3."]}, "run_times": {"this_property": ["r²SCAN+rVV10 single point with band energies, 3 runs (6 atoms, 224 k-points): from 8 s (bands at 320 k-points) to 12 s (bands at 308 k-points) on 16 vCPUs (AMD EPYC), summing to 29 s.", "BoltzTraP2, band interpolation and Boltzmann transport, 2 runs (6 atoms): 5 s (4 bands, 117 irreducible k-points) and 6 s (5 bands, 308 irreducible k-points) on 4 vCPUs (AMD EPYC).", "Together these used 8.5 vCPU-minutes."]}}